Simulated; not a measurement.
{"formula": "SrGdAuSe3", "space_group": "Cmcm", "property": "Bader charges", "method": {"name": "r²SCAN+rVV10, with Bader's analysis of the density", "program": "our DFT code", "known_error": "In our tests on over 100 crystals, our DFT code's and VASP's mean charges of an element differed by 0.01 e in the median, and by about 0.3 e at most, in perchlorates, where our DFT code's match a calculation with all the electrons."}, "notes": ["Sites are numbered by element in the order of the structure's list, and are given only where an element's atoms differ by 0.05 e or more.", "A Bader charge is not an oxidation state: in a salt it's usually smaller, and in an alloy it also counts how the atoms share the space.", "Our own script averages the atoms' charges, and gives any maximum of the density on a bond between two like atoms of a non-metal or metalloid to those atoms.", "The values leave out spin–orbit coupling.", "The remaining notes are on the crystal's structure and ground state.", "The gap in r²SCAN+rVV10 is typically 20 to 30% too narrow, by our tests.", "r²SCAN+rVV10 can choose the wrong magnetic order, or give one to a crystal that really has none."], "caution": "The crystal's structure or ground state is in some doubt; see the notes after the results.", "values": {"mean_charges_e": {"Sr": 1.53, "Gd": 1.85, "Au": -0.27, "Se": -1.04}, "charges_of_unlike_sites_e": {"Se1": -0.99, "Se2": -1.06}, "mean_basin_volumes_Å3": {"Sr": 19.3, "Gd": 17.0, "Au": 23.4, "Se": 30.7}}, "structure": {"cell": {"a": 4.142, "b": 13.745, "c": 10.665}, "sites": [["Sr", "4c", 0, 0.243, 0.25], ["Gd", "4a", 0, 0, 0], ["Au", "4c", 0, 0.5322, 0.25], ["Se", "4c", 0, 0.9105, 0.25], ["Se", "8f", 0, 0.3558, 0.5557]], "relaxed_in": "r²SCAN+rVV10", "starting_structure": "a calculated one from the Alexandria database"}, "ground_state": {"method": "r²SCAN+rVV10", "program": "our DFT code", "energy_above_hull_meV_per_atom": 36, "magnetic_order": "antiferromagnetic", "kind_of_order_is_decided_in_this_method": false}, "notes_on_the_results": {"notes": ["The remaining notes are on the crystal's structure and ground state.", "The magnetic order is undecided, since the lowest states are too close to rank with confidence.", "The gap depends on the order: in r²SCAN+rVV10 and on the same k-points, another state, with a net moment of 7.0 μB per formula unit, has a gap that is 0.15 eV narrower."]}, "run_times": {"this_property": ["Our DFT code, r²SCAN+rVV10 single point with Bader charges (12 atoms, 144 k-points, spin-polarised): 24 s on 16 vCPUs (AMD EPYC)."]}}